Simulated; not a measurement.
{"formula": "C28H18Br4CuF2N2O2", "space_group": "C2", "property": "effective masses", "method": {"name": "r²SCAN+rVV10 without spin–orbit coupling or phonons, as the bare bands' conductivity masses, averaged over each edge's carriers at 300 K", "program": "The DFT code and BoltzTraP2 26.3.1"}, "notes": ["A carrier's mass is the harmonic mean over directions.", "The distance to the next band is the least at one k-point, among the states within 0.1 eV of the edge.", "A density-of-states mass is that of one band with both spins which would hold as many carriers.", "The moments are held in their order, which a real crystal may have lost at 300 K. Another order, even of nearly the same energy, can halve or double a heavy mass.", "Values are capped at 50 mₑ. A heavier mass is only rough, and the interpolation's noise can make it far too light.", "Coordinates of k are in the reciprocal axes of the conventional cell.", "The remaining notes are on the crystal's structure and ground state.", "Without a U, the gap in r²SCAN+rVV10 of a compound with moments on an open d shell can be several times too narrow.", "r²SCAN+rVV10 can choose the wrong magnetic order, or give one to a crystal that really has none."], "caution": "Some of these results are doubtful; see the notes after them.", "values": {"electron_mass_mₑ": "over 50", "electron_masses_by_direction_mₑ": {"along a": "over 50", "normal to the ab plane": "over 50", "along b": "over 50"}, "electron_density_of_states_mass_mₑ": 15, "effective_density_of_conduction_states_at_300_K_per_cm3": 1.5e+21, "conduction_bottom_at": "zone-boundary point k = (0.5, 0.5, 0)", "distance_to_the_next_conduction_band_of_its_spin_eV": 0.93, "distance_to_the_conduction_bottom_of_the_other_spin_eV": 0.9, "hole_mass_mₑ": 34, "hole_masses_by_direction_mₑ": {"at 9° from a": 18, "along b": "over 50", "at 9° from the normal to the ab plane": "over 50"}, "hole_density_of_states_mass_mₑ": 10, "effective_density_of_valence_states_at_300_K_per_cm3": 8.2e+20, "valence_top_at": "Γ", "distance_to_the_next_valence_band_of_its_spin_eV": 0.05, "distance_to_the_valence_top_of_the_other_spin_eV": 0.02}, "structure": {"cell": {"a": 14.7, "b": 9.147, "c": 11.233, "beta": 122.2}, "sites": [["N", "4c", 0.0324, -0.0055, 0.8616], ["H", "4c", -0.0033, 0.5947, 0.6436], ["H", "4c", 0.019, 0.9262, 0.3431], ["H", "4c", 0.0442, 0.7455, 0.1186], ["H", "4c", 0.0862, 0.0795, 0.3303], ["H", "4c", 0.0854, 0.3333, 0.4784], ["H", "4c", 0.139, 0.9028, 0.819], ["H", "4c", 0.1816, 0.3557, 0.0299], ["H", "4c", 0.1964, 0.5999, 0.1449], ["H", "4c", 0.2369, 0.4842, 0.5071], ["Cu", "2a", 0, 0.066, 0], ["C", "4c", 0.0534, 0.9719, 0.2851], ["C", "4c", 0.0739, 0.5626, 0.7338], ["C", "4c", 0.0805, 0.4643, 0.8335], ["C", "4c", 0.1253, 0.7669, 0.2062], ["C", "4c", 0.1284, 0.9569, 0.8976], ["C", "4c", 0.1434, 0.877, 0.3021], ["C", "4c", 0.1678, 0.6166, 0.7514], ["C", "4c", 0.1669, 0.3167, 0.5665], ["C", "4c", 0.1782, 0.4279, 0.9509], ["C", "4c", 0.2098, 0.6841, 0.2203], ["C", "4c", 0.1877, 0.2121, 0.6667], ["C", "4c", 0.2261, 0.9851, 0.0298], ["C", "4c", 0.2285, 0.0765, 0.1345], ["C", "4c", 0.2477, 0.8994, 0.4166], ["O", "4c", 0.144, 0.1247, 0.1286], ["Br", "4c", 0.0466, 0.3778, 0.1948], ["Br", "4c", 0.1635, 0.7486, 0.6182], ["F", "4c", 0.1042, 0.1347, 0.6532]], "relaxed_in": "r²SCAN+rVV10", "starting_structure": "a measured one from the Crystallography Open Database"}, "ground_state": {"method": "r²SCAN+rVV10", "program": "dft", "energy_above_hull_meV_per_atom": 310, "magnetic_order": "ferromagnetic", "kind_of_order_is_decided_in_this_method": false}, "notes_on_the_results": {"notes": ["The conduction band comes within 0.02 eV of its bottom at Γ too.", "Electrons, whose edge lies at the zone-boundary point k = (0.5, 0.5, 0): 2100 mₑ along a, 7700 normal to the ab plane and 9300 along b, with a harmonic mean of 4100. Their band comes within 0.02 eV of that edge at Γ, where the gap counts as direct. Their density-of-states mass, that of one band with both spins which would hold as many carriers as all their valleys do, is 15.1 mₑ. At the edge's own wavevector, the next band of its spin lies 0.98 eV higher. Among the states within 0.1 eV of the edge, that vertical distance falls to about 0.93 eV. The other spin's edge lies about 0.90 eV higher.", "Holes, whose edge lies at Γ: 17.9 mₑ at 9° from a, 50 along b and 83 at 9° from the normal to the ab plane, with a harmonic mean of 34.2. Their density-of-states mass, that of one band with both spins which would hold as many carriers as all their valleys do, is 10.2 mₑ. At the edge's own wavevector, the next band of its spin lies 0.23 eV lower. Among the states within 0.1 eV of the edge, that vertical distance falls to about 0.05 eV. The other spin's edge lies about 0.02 eV lower.", "The gap of these bands, 1.48 eV, is well under HSE06's, 2.96, but HSE06 can overstate the gaps of such compounds, so either may be the nearer.", "The remaining notes are on the crystal's structure and ground state.", "Its volume ends 6% smaller than in the measured structure from which it began. The calculation leaves out thermal and zero-point expansion.", "The magnetic order is undecided, since the lowest states are too close to rank with confidence. The spins lie 8.7 Å or more apart and hardly couple, so they would be paramagnetic at all but the lowest temperatures."], "on_the_method": {"known_error": "We have no test on magnets or on crystals of molecules or on bands as narrow as its electrons' and holes', whose masses depend strongly on the functional, and whose real carriers often hop as small polarons."}}, "run_times": {"this_property": ["r²SCAN+rVV10 single point with band energies, 5 runs (57 atoms, 64 k-points, spin-polarised): from 47 s (bands at 33 k-points) to 13 min (bands at 320 k-points) on 16 vCPUs, summing to 20 min.", "BoltzTraP2, band interpolation and Boltzmann transport (57 atoms, 6 bands, 72 irreducible k-points): 3 s on 4 vCPUs (AMD EPYC).", "Together these used 5.3 vCPU-hours."]}}